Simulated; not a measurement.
{"formula": "ZrRhGa", "space_group": "P-62m", "property": "electric field gradients and quadrupole couplings", "method": {"name": "r²SCAN", "program": "dft", "known_error": "In our tests on 74 crystals, 83 quadrupole couplings of various elements lay typically 10% from the measured ones, and within 25% four times in five, though small ones can be far off."}, "notes": ["The gradients are for atoms at rest. Vzz is the tensor's principal value of largest size. A coupling is the size of eQVzz/h, for the isotope's tabulated quadrupole moment Q (Stone, IAEA, INDC(NDS)-0833, 2021). A site's number counts its element's sites in the structure's order."], "caution": "Some of these results are doubtful; see the notes after them.", "values": {"sites": {"Zr": {"Vzz_1e21_V_per_m2": 2.3, "asymmetry": 0.7, "isotope": "91Zr", "quadrupole_coupling_size_MHz": 9.77, "highest_NQR_line_MHz": 2.71}, "Rh1": {"Vzz_1e21_V_per_m2": 9.58, "asymmetry": 0.0}, "Rh2": {"Vzz_1e21_V_per_m2": 16.0, "asymmetry": 0.0}, "Ga": {"Vzz_1e21_V_per_m2": 3.71, "asymmetry": 0.21, "Vzz_axis": "along c", "isotope": "69Ga", "quadrupole_coupling_size_MHz": 15.3, "highest_NQR_line_MHz": 7.72}}}, "structure": {"cell": {"a": 7.227, "c": 3.36}, "sites": [["Zr", "3f", 0.3957, 0, 0], ["Rh", "1a", 0, 0, 0], ["Rh", "2d", "1/3", "2/3", 0.5], ["Ga", "3g", 0.7298, 0, 0.5]], "relaxed_in": "r²SCAN", "starting_structure": "a calculated one from the Materials Project"}, "ground_state": {"method": "r²SCAN", "program": "dft", "energy_above_hull_meV_per_atom": 0, "magnetic_order": "none"}, "notes_on_the_results": {"notes": ["By Löwdin's projections, Ga's p orbital along the axis of Vzz holds 0.76 electrons, and the two across it 0.84 each on average. These counts move charge from anions to cations, so they compare only between sites with like neighbours, and to about 0.03 electron. So small an imbalance says little about the gradient.", "At Zr, Rh1 and Rh2, a coarser mesh of k-points may change the gradient by up to a quarter, or by 0.04 × 10²¹ V/m² where it is small."]}, "run_times": {"this_property": ["r²SCAN single point with electric field gradients (9 atoms, 3,456 k-points): 12 s on 16 vCPUs (AMD EPYC).", "r²SCAN single point with electric field gradients (9 atoms, 1,539 k-points): 32 s on 4 vCPUs (AMD EPYC).", "r²SCAN single point (9 atoms, 735 k-points): 20 s on 4 vCPUs (AMD EPYC).", "Together these used 6.7 vCPU-minutes."]}}